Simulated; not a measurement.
{"title": "Selective deposition: Ru(tmm)(CO)₃ [tricarbonyl(trimethylenemethane)ruthenium] on a layer of the inhibitor BuCCH [1-hexyne] on bare TiN(100)", "layer": {"each_molecule_binds_by": "BuCCH → C₆H₉* + ½ H₂", "molecules_in_the_full_cell": 10, "molecules_per_nm2": 5.6, "note": "The layer is taken as given here, whether or not it would form and last at a process's temperature."}, "notation": "A star marks what is bound to the surface, and an inhibitor's group is written as its formula in square brackets.", "series": [{"series": "Selective deposition: Ru(tmm)(CO)₃ [tricarbonyl(trimethylenemethane)ruthenium] on a layer of BuCCH [1-hexyne] on each surface", "what_changes": "the surface"}, {"series": "Selective deposition: each precursor on a layer of BuCCH [1-hexyne] on bare TiN(100)", "what_changes": "the precursor"}, {"series": "Selective deposition: Ru(tmm)(CO)₃ [tricarbonyl(trimethylenemethane)ruthenium] on a layer of each inhibitor on bare TiN(100)", "what_changes": "the inhibitor"}], "method": {"slab": "The slab was cut from the bulk crystal, with 4 atomic layers. The lowest 2 are held at the bulk's places. Its pattern was then repeated in a wider cell. Learned potentials proposed the layer's packing. For this record DFT relaxed all but the 80 held atoms of the slab's 310 (Ti₈₀C₆₀H₉₀N₈₀), in a periodic cell of 13.36 by 13.36 Å at 90° (1.78 nm²) that is 32.5 Å high. Those atoms and that height are the full layer's.", "dft": "Plane-wave PAW DFT, with a cutoff of 540 eV (around which the plane waves fade out), a 2×2 mesh of k-points shifted from Γ by 0.5 and 0.5 of a step, Gaussian smearing of 0.2 eV and a dipole correction. Each gas is one molecule in a box, at the same cutoff. Structures were converged on r²SCAN+rVV10's own forces, to 0.05 eV/Å, or at worst 0.1, unless a doubt says otherwise, by our optimiser, in which a learned potential only chooses the next point. Each energy is then a single point with a search for lower electronic states, magnetic ones included. The values in optB88-vdW and rev-vdW-DF2 are such single points on r²SCAN+rVV10's structures, and not those methods' own minima or saddles.", "search": "The structures were proposed by the potential PET-MAD (PET-MAD-S 1.6, learned from r²SCAN without spin), with D3(BJ) added. For binding, the whole precursor was dropped on the layer from up to 32 starts, and the lowest were briefly annealed with the layer. A reaction's own start counts as bound too, unless the potential's way in to it has a hump that would hinder it. A lower start behind such a hump is noted, or listed as a reaction if it binds by over 1.8 eV. Each search's energies count from the lowest, in DFT, of a few forms of the layer alone, among them any lower one that it had itself made. These reactions were searched, unless a note says otherwise: the sort that is fastest on the clean face and up to two others, at the roomiest places that the layer leaves, and the likeliest of a few sorts of attack on the inhibitor. For each, the precursor was lowered into the layer from up to 32 starts, held with its bonds half made, and annealed. The lowest structures were climbed to saddles, or scanned along those bonds. Where the top was low, the precursor was also drawn back out by stages, to look for a higher point on its way in. DFT then converged the best path's top and its products, but didn't follow the path between them. A saddle has a negative curvature in DFT along the reacting bonds, and may have soft unstable motions besides. Where none was reached, the top is a structure that springs held, without the springs' energy, which can lie above or below the true saddle. Where the way in has a top too, the values are for the one whose free energy at 500 K is estimated to be higher, and each rate takes whichever is higher by its own method and temperature. Where DFT's top came out low enough for the way in to matter, that way was searched again, and its hump is given if DFT has it over 0.1 eV above the top. A second learned potential also annealed some of the best structures, and its structure is used where DFT found that clearly lower. A lower pose or path, or another reaction altogether, may exist.", "states": "All of these are r²SCAN+rVV10's, unless a key names another method. An atom's number is its place in the cell, and a bonded neighbour is any atom within about 1.3 times the sum of the covalent radii, which at a saddle can be a mere contact. Energies count from the surface before the step, with any arriving gas far away. The dipole is the whole cell's, and is positive where its positive end is on top. The room above a site is the mean distance to the inhibitors' nearest heavy atom from points 1.5, 3 and 4.5 Å above it, each counted up to 6 Å. Positions are those of the precursor and the atoms that hold it, with the vacuum along +z.", "rates": "Rates are by transition-state theory, from each named method's energies on r²SCAN+rVV10's structures, with a value for each temperature. The spread is the range of the methods' logarithms. rev-vdW-DF2 and optB88-vdW are close kin, so their agreement shows little. Gases are ideal, with their translation, rigid rotation, symmetry number and spin. Estimated vibrations come from a rule of ours, which turns a gas's rigid motions into soft vibrations and is fitted to calculated ones, so their prefactors are only typical ones. On 919 calculated states, most of them outside that fit, it misses the free energy's thermal part by 12% on average (about 13-fold in a rate at 280 °C), and by far more with bulky ligands, so it's shifted to match a like calculated state where there is one. For a bulky precursor that is bonded or reacting on an insulator's layer, that shift instead comes from fits of ours to how tightly its structure is held, made on about 4,000 calculated states. With each face left out in turn, they miss those states' thermal part by 5% on average (about threefold in a rate at 250 °C). They're less sure in the most crowded states, and at a top that is no saddle. On a conductor's layer the same fits are used, and are less sure, since they were made on insulators. They're corrected there by half of their mean miss on the clean face, for that precursor or else for others. Every site is taken to cover 0.2 nm², to match the calculated one, to ignore its neighbours and to trap each molecule that strikes it while it's empty. Desorption follows from that by detailed balance. “At once” marks a constant over kT/h, about 10¹³ s⁻¹, where this theory fails and no spread is given. A reaction's rate is how fast an unreacted site is converted for good, if that were its only reaction. A product can fall back until its by-product leaves, or until a further step uses it up, which is assumed to take a second. Only the time that a site spends unreacted is counted, so a rate can exceed that step's. The rate includes the wait for a molecule, so it can't exceed the collisions, and methods that all reach that limit may still differ on the barrier. Tunnelling, other conformers and a weakly bound molecule's free gliding are left out, so the spread isn't the whole error. These are single steps on an ideal face, and not rates of growth. An unbonded top on the way in has a loose molecule's estimate, plus 0.14 eV at 500 K, which is the mean excess of six such tops' own vibrations on oxides."}, "known_errors": ["This method's transition states missed our check against measurements: r²SCAN+rVV10 put 18 of 19, mostly of small molecules on silicon and metals, lower against the gas than experiments do, and was off by 0.38 eV on average (76% of their mean size, or 3.7 decades in a rate at 250 °C), and rev-vdW-DF2 by 0.30 eV (59%). A second check judged r²SCAN+rVV10's mean errors by pass marks that we fixed beforehand. Its measurements are mostly of small molecules, and its desorptions mostly of weakly bound ones, near 200 K. The 55 free-energy barriers to desorption from metals were 22% off, mostly too high, which passes, but is no better than guessing one value for all (rev-vdW-DF2 was 30% off, mostly too low, and misses). Without Au and Ag r²SCAN+rVV10's error is 32%, which would miss. The 31 on bare oxides and graphite were 18% off, which passes (rev-vdW-DF2 was 29% off, and misses). The 20 prefactors of desorption were 1.5 decades off, mostly too high, which only just passes, but is no better than guessing one value for all. The 16 free-energy barriers to a first reaction on metals were 26% off, mostly too low, which misses (rev-vdW-DF2 was 26% off, mostly too low, and misses). The 14 free-energy barriers to a layer's decomposition on metals were 51% off, mostly too high, which misses, and is no better than guessing one value for all (rev-vdW-DF2 was 50% off, and misses). The worst was four times too high, in a perfect layer that left its fragments no free site, and 3 more layers gave no value. The 10 chances that a precursor reacts at a collision were 4.2 decades off, too high in 8, which misses, and is no better than guessing one value for all (rev-vdW-DF2 was 4.0 decades off, too high in 8, and misses). About half of those references are our estimates from the dose that saturates a face, whereas the calculation is for its best site. The 12 chances that H₂ or CH₄ reacts at a collision with a metal were 1.6 decades off, too high in 12, which passes (rev-vdW-DF2 was 1.0 decades off, too high in 10, and passes). The 43 full layers' densities were 27% off, which misses. On metals the outcome was right for 42 of 43 molecules that react on heating, and 18 of 27 that leave whole, which misses. Another 5 of its slowest cases hadn't ended. No rate was checked for a precursor of Mo, Ru or Hf, on a native oxide, or for any precursor on a layer.", "The layer is one packing in a small periodic cell, on an ideal slab, and a missing molecule repeats in every cell. A real layer has a range of gaps, and boundaries and dirt, and can spread aside to make room. A co-reactant can also change it, as by hydrolysing a silane's remaining ligands. So these numbers don't say whether a real film grows. No barrier in a layer has been checked against a measurement.", "Forty cases on layers were searched again, from another seed and with twice the effort. In r²SCAN+rVV10, 76 bound states moved by 0.06 eV on average (5% of the binding), and three were lower by 0.2 to 0.9 eV. 126 reactions' tops moved by 0.15 eV (13% of their mean distance from the gas's level): 12 were lower by 0.2 to 1.3 eV, and 14 higher by 0.2 to 1.0. So the fastest rate at 250 °C moved over a hundredfold on 17 of 75 faces. Both searches share their potentials and their rules for sites, and can miss the same path.", "Outside the rates, energies are electronic ones, extrapolated to no smearing, with no zero-point, thermal or entropy terms and no spin–orbit coupling. They hold for this slab and coverage, and the slab's size wasn't varied for this case.", "These are calculated steps on ideal slabs, and no forecast of whether or where a film grows, even where the methods agree. A rule that we built on such steps called 22 of 50 published cases of selective deposition rightly (44%), where always saying “no selectivity” gets 25."], "on_the_full_layer": {"the_layer_alone": {"room_above_the_roomiest_site_Å": 2.3, "work_function_eV": 3.55, "dipole_e_Å": -1.08}, "binding": {"doubts": ["Some of these results are doubtful; see the notes after them."], "value": {"quantity": "adsorption energy of the whole precursor, which is negative where it binds", "eV": {"r²SCAN+rVV10": -0.4, "optB88-vdW": -0.52, "rev-vdW-DF2": -0.35}, "agreement": "The slab's 3 methods with dispersion agree on the sign, and span 0.17 eV, or 43% of r²SCAN+rVV10's value."}, "held_by": "no bond or hydrogen bond, going by distances", "shortest_distances_Å": {"its O to an inhibitor's H": 2.57}, "height_of_its_Ru_above_the_undisturbed_layer's_highest_heavy_atom_Å": 3.3, "bader_charge_of_the_bound_molecule_e": -0.01, "notes": ["optB88-vdW's values are less sure, since the program warned of the bound precursor (density in vacuum).", "rev-vdW-DF2's values are less sure, since the program warned of the bound precursor (density in vacuum)."], "notes_on_the_results": {"doubts": ["The program warned of the electronic state or energy of the bound precursor (density in vacuum)."]}}, "reactions": [{"sort": "scission of its Ru–CO bond", "equation": "Ru(tmm)(CO)₃ → Ru(tmm)(CO)₂* + CO*"}], "not_searched": ["No attack on the inhibitor was searched, since none of the usual sorts suits it and this precursor.", "The clean face's reaction Ru(tmm)(CO)₃ → C₇H₅O₃Ru* + H*, by C–H scission, with the H going to the face's N wasn't searched here.", "The clean face's reaction Ru(tmm)(CO)₃ → RuC₇H₆O₃*, with new covalent bonds wasn't searched here."], "rates": {"celsius": [150, 250, 350], "gas_pressure_Pa": 10, "log10_collisions_with_a_site_per_second": [4.2, 4.2, 4.1], "the_whole_molecule": {"vibrations": "estimated", "entropy_of_adsorption_J_per_mol_K_at_250_C_and_1_bar": -184, "desorption": {"log10_rate_constant_per_second": {"r²SCAN+rVV10": ["at once", "at once", "at once"], "rev-vdW-DF2": ["at once", "at once", "at once"], "optB88-vdW": [12.7, "at once", "at once"]}}, "log10_share_of_sites_taken_if_it_did_not_react": {"r²SCAN+rVV10": [-10.0, -10.7, -11.1], "rev-vdW-DF2": [-10.4, -11.1, -11.5], "optB88-vdW": [-8.5, -9.5, -10.1], "spread": [1.9, 1.6, 1.4]}}, "reactions": [{"equation": "Ru(tmm)(CO)₃ → Ru(tmm)(CO)₂* + CO*"}]}}, "on_the_layer_with_one_molecule_missing": {"the_layer_alone": {"room_above_the_roomiest_site_Å": 2.1, "work_function_eV": 3.58, "dipole_e_Å": -1.09}, "binding": {"value": {"quantity": "adsorption energy of the whole precursor, which is negative where it binds", "eV": {"r²SCAN+rVV10": -0.55, "optB88-vdW": -0.73, "rev-vdW-DF2": -0.47}, "agreement": "The slab's 3 methods with dispersion agree on the sign, and span 0.26 eV, or 47% of r²SCAN+rVV10's value."}, "held_by": "no bond or hydrogen bond, going by distances", "shortest_distances_Å": {"its H to an inhibitor's H": 2.3}, "height_of_its_Ru_above_the_undisturbed_layer's_highest_heavy_atom_Å": 1.8, "bader_charge_of_the_bound_molecule_e": -0.02}, "reactions": [{"sort": "scission of its Ru–CO bond", "equation": "Ru(tmm)(CO)₃ → Ru(tmm)(CO)₂* + CO*"}], "not_searched": ["No attack on the inhibitor was searched, since none of the usual sorts suits it and this precursor.", "The clean face's reaction Ru(tmm)(CO)₃ → C₇H₅O₃Ru* + H*, by C–H scission, with the H going to the face's N wasn't searched here.", "The clean face's reaction Ru(tmm)(CO)₃ → RuC₇H₆O₃*, with new covalent bonds wasn't searched here."], "rates": {"celsius": [150, 250, 350], "gas_pressure_Pa": 10, "log10_collisions_with_a_site_per_second": [4.2, 4.2, 4.1], "the_whole_molecule": {"vibrations": "estimated", "entropy_of_adsorption_J_per_mol_K_at_250_C_and_1_bar": -184, "desorption": {"log10_rate_constant_per_second": {"r²SCAN+rVV10": [12.3, "at once", "at once"], "rev-vdW-DF2": ["at once", "at once", "at once"], "optB88-vdW": [10.2, 11.6, 12.5]}}, "log10_share_of_sites_taken_if_it_did_not_react": {"r²SCAN+rVV10": [-8.1, -9.1, -9.8], "rev-vdW-DF2": [-9.1, -10.0, -10.5], "optB88-vdW": [-6.0, -7.4, -8.4], "spread": [3.1, 2.6, 2.1]}}, "reactions": [{"equation": "Ru(tmm)(CO)₃ → Ru(tmm)(CO)₂* + CO*"}]}}, "run_times": ["annealing of the layer with the learned potential PET-MAD and D3(BJ), 2 runs (295 to 310 atoms): 597 to 1,050 s each on 32 vCPUs (AMD EPYC).", "search for the precursor's poses on the layer with the learned potential PET-MAD and D3(BJ), 2 runs (312 to 327 atoms): 966 to 1,275 s each on 32 vCPUs (AMD EPYC, Intel Xeon).", "search for the precursor's reaction in the layer with the learned potential PET-MAD and D3(BJ), 3 runs (312 to 327 atoms): 3,376 to 5,876 s each on 32 vCPUs (AMD EPYC, Intel Xeon).", "r²SCAN+rVV10 relaxation of a molecule in the DFT code, with the learned potential PET-MAD choosing the steps (17 atoms): 42 s on 8 vCPUs (AMD EPYC).", "r²SCAN+rVV10 single point of a molecule in the DFT code, with a search for lower electronic states (17 atoms): 45 s on 8 vCPUs (AMD EPYC).", "r²SCAN+rVV10 relaxation, with the learned potential PET-MAD choosing the steps, 11 runs (310 to 327 atoms): 194 to 2,179 s each on 32 vCPUs (AMD EPYC, Intel Xeon).", "anneals by molecular dynamics, and relaxations with a learned potential, and not DFT, 6 runs (312 to 327 atoms): 183 to 277 s each on one shared H100.", "r²SCAN+rVV10 single point, with a search for lower electronic states, 9 runs (295 to 327 atoms): 716 to 2,571 s each on 32 vCPUs (AMD EPYC, Intel Xeon).", "r²SCAN+rVV10 search for a saddle in the DFT code, with the learned potential PET-MAD choosing the steps, 4 runs (312 to 327 atoms): 1,632 to 5,012 s each on 32 vCPUs (AMD EPYC, Intel Xeon).", "rev-vdW-DF2 single point, with a search for lower electronic states, 9 runs (295 to 327 atoms): 239 to 1,222 s each on 32 vCPUs (AMD EPYC, Intel Xeon).", "optB88-vdW single point, with a search for lower electronic states, 9 runs (295 to 327 atoms): 255 to 1,515 s each on 32 vCPUs (AMD EPYC, Intel Xeon).", "rev-vdW-DF2 single point of a molecule in the DFT code, with a search for lower electronic states (17 atoms): 36 s on 8 vCPUs (AMD EPYC).", "optB88-vdW single point of a molecule in the DFT code, with a search for lower electronic states (17 atoms): 38 s on 8 vCPUs (AMD EPYC).", "r²SCAN+rVV10 relaxation, with the learned potential PET-MAD choosing the steps, 3 runs (295 atoms): 167 to 1,219 s each on 16 vCPUs (AMD EPYC, Intel Xeon).", "search for the precursor's way in between the inhibitors with the learned potential PET-MAD and D3(BJ) (312 atoms): 1,646 s on 32 vCPUs (Intel Xeon).", "r²SCAN+rVV10 held relaxation, with the learned potential PET-MAD choosing the steps (312 atoms): 268 s on 32 vCPUs (AMD EPYC)."]}